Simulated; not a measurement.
{"formula": "CaTiO3", "space_group": "P4mm", "property": "band gap", "method": {"name": "HSE06, without phonons or spin–orbit coupling, but for the values that name the coupling", "program": "dft", "known_error": "In our tests on 25 oxides of early transition metals to which it gave 2 to 4 eV, HSE06 missed the measured gap, mostly an edge of absorption, by 0.4 eV on average, and was usually too wide."}, "notes": ["HSE06's band edges were sought on its k-mesh, at points where the ground state's bands lie at or near their edges, and where its own levels pointed to a narrower gap. So a place that symmetry doesn't fix is usually taken from those bands, and is only rough.", "Coordinates of k are in the reciprocal axes of the conventional cell."], "structure": {"cell": {"a": 3.818, "c": 4.024}, "sites": [["Ca", "1a", 0, 0, 0], ["Ti", "1b", 0.5, 0.5, 0.4465], ["O", "1b", 0.5, 0.5, 0.8925], ["O", "2c", 0.5, 0, 0.3749]], "relaxed_in": "r²SCAN", "starting_structure": "a calculated one from the Open Quantum Materials Database"}, "values": {"band_gap_eV": 3.76, "gap_type": "indirect", "valence_top_at": "A", "conduction_bottom_at": "Γ", "least_direct_gap_eV": 4.48, "least_direct_gap_at": "near k = (0, 0, 0.28)", "band_gap_with_spin_orbit_eV": 3.76}, "measured": ["Measured on CaTiO3 (orthorhombic, Pnma): band gap 3.6 eV.", "Measured on CaTiO3 (Pnma): band gap 3.5 eV (powder).", "Measured on CaTiO3 (Pnma): band gap 3.62 eV.", "Measured on CaTiO3 (orthorhombic perovskite, Pnma): smallest direct gap 3.5 eV (Gamma-Gamma, approximate)."], "ground_state": {"method": "r²SCAN", "program": "dft", "energy_above_hull_meV_per_atom": 55, "band_gap_eV": 2.62, "magnetic_order": "none"}, "notes_on_the_results": {"notes": ["Spin–orbit coupling doesn't change the gap in r²SCAN on this structure, and so is taken not to change HSE06's.", "The remaining notes are on the crystal's structure and ground state.", "The crystal lies 55 meV per atom above another structure of this formula, a measured one (COD 1567488) in space group Pnma."]}, "run_times": {"this_property": ["HSE06 single point with band energies (5 atoms, 216 k-points, bands at 5 k-points): 10 s on 16 vCPUs (AMD EPYC).", "r²SCAN+SOC single point with band energies (5 atoms, 150 k-points, with a search for the band edges over many further k-points): 16 s on 4 vCPUs (AMD EPYC).", "Together these used 3.7 vCPU-minutes.", "Of these, the runs added for a study of the band edges with spin–orbit coupling (methods run: r²SCAN+SOC) used 64 vCPU-seconds.", "A calculation may also rest on runs that weren't added for it."]}}